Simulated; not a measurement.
{"formula": "Ti4Ge3Si", "space_group": "P2_1/m", "property": "dilute substitutional solute", "of": {"solute": "B", "on_the_site_of": "Si"}, "method": {"name": "r²SCAN supercell, relaxed in a fixed cell and corrected for its strain", "program": "dft", "known_error": "In pure non-magnetic metals, plain r²SCAN missed 22 measured heats of solution by 0.13 eV on average and up to 0.5, 32 changes of volume by 0.6 Å³ and up to 3.8, with transition metals' the worst, and 18 bindings with a vacancy by 0.07 eV and up to 0.2, and all three heats at saturation were 0.3 to 0.7 eV too high; no compound was checked."}, "notes": ["One atom of B took the place of one of Si in a supercell of 96 atoms that repeats every 10.2 Å, and the atoms were relaxed in the fixed cell.", "No site between the atoms was calculated, and B usually prefers one in a metal. Each relaxation kept its starting symmetry, so a lower form with less would have been missed. Zero-point motion and the entropy of vibrations are left out."], "values": {"replaces": "Si", "heat_of_solution_from_its_element_eV": 0.41, "chemical_potential_of_the_replaced_atom_for_that_heat_from_its_element_eV": -0.27, "heat_of_solution_at_saturation_eV": 1.42, "change_of_volume_Å3_per_solute_atom": -8.2}, "structure": {"cell": {"a": 5.078, "b": 3.701, "c": 13.306, "beta": 90.22}, "sites": [["Ti", "2e", 0.1244, 0.25, 0.3367], ["Ti", "2e", 0.1334, 0.25, 0.8349], ["Ti", "2e", 0.3629, 0.25, 0.5926], ["Ti", "2e", 0.3672, 0.25, 0.0892], ["Ge", "2e", 0.6518, 0.25, 0.7735], ["Ge", "2e", 0.8376, 0.25, 0.5248], ["Ge", "2e", 0.8414, 0.25, 0.0261], ["Si", "2e", 0.6491, 0.25, 0.2731]], "relaxed_in": "r²SCAN", "starting_structure": "an ordered model of a disordered alloy, made by putting other elements into a structure from the Materials Project or the Crystallography Open Database and relaxing it with the learned potential PET-OMat"}, "ground_state": {"method": "r²SCAN", "program": "dft", "energy_above_hull_meV_per_atom": 32, "magnetic_order": "none"}, "notes_on_the_results": {"notes": ["Its heat of solution on Si is 0.41 eV, counted from α-rhombohedral B (space group R-3m). That is for the growth of the host that favours the solute most, with a chemical potential, counted from the element at 0 K, of −0.27 eV for Si, in equilibrium with solid Ti₅Ge₄ from the Materials Project and solid TiSi from the Materials Project. At saturation the heat on Si is 1.42 eV, with chemical potentials, counted from the elements at 0 K, of −1.01 eV for B and −0.27 eV for Si, in equilibrium with elemental Ge, solid Ti₅Ge₄ from the Materials Project and solid TiB₂ from the Materials Project. The higher that is, the less dissolves there. The other elements' sites weren't calculated, and may be cheaper. The host lies 32 meV per atom above its competing phases, which set the chemical potentials. Its own atoms' are on average that much higher, and one element's may be several times that, which would shift the heats.", "Relaxing moves the nearest atoms: 2 Ge by 0.12 Å inwards on average; 7 Ti by between 0.15 Å inwards and 0.01 Å outwards. By the cell's stress and the host's bulk modulus, each atom of B would shrink the crystal by 8.2 Å³, or 52% of a mean atom's volume. For the fixed cell's strain, 0.01 eV has been taken off its energy there. No moment was put on the solute."]}, "run_times": {"this_property": ["Choice of a supercell: 3 s on 16 vCPUs (AMD EPYC).", "r²SCAN single point, 5 runs: from 23 s (16 atoms, 576 k-points) to 7.3 min (96 atoms, 96 k-points) on 16 vCPUs (AMD EPYC), summing to 11 min.", "r²SCAN relaxation in a fixed cell, 2 runs (96 atoms, 12 k-points): 92 s (4 steps) and 1.7 min (5 steps) on 16 vCPUs (AMD EPYC).", "Together these used 3.7 vCPU-hours.", "Its runs, timed or not, include those on the perfect crystal, but not any shared ones behind its elements' energies and its competing phases."]}}